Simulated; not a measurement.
{"formula": "W7Mo5", "space_group": "Cmmm", "property": "relaxed structure and formation energy", "method": {"name": "r²SCAN", "program": "dft", "known_error": "On alloys and other crystals with few anions or none in our tests, it missed measured formation enthalpies by 0.05 eV per atom and volumes by 1.5% on average. Its competing phases and elements may have used any of our builds. Put on one zero, their energies agreed within 0.13 meV per atom in nine of ten, but about one magnetic run in fifty ended in another state."}, "notes": ["A learned potential took the relaxation's first steps, and DFT finished it. No distortion of lower symmetry was looked for, except any that an order of spins or orbitals brings, so the crystal may be unstable against one.", "The values with spin–orbit coupling rest on a further run, with no atom moved. All the others leave it out.", "The hull is built from a list of measured and predicted phases of these elements, in the same method. Most of those were relaxed by a learned potential and then loosely by DFT, which in a few left the potential's cell as it was.", "In our tests the cohesive energies of 22 transition metals missed by 0.4 eV per atom on average, and a compound carries its elements' errors in proportion.", "The states at the Fermi level are averaged over about 0.1 eV.", "A label such as W1 counts that element's sites, in the structure's order.", "The formation energy is relative to bcc W and bcc Mo.", "Our list of phases has no other structure of this formula, so none was compared."], "structure": {"cell": {"a": 6.323, "b": 18.975, "c": 3.16}, "sites": [["W", "2a", 0, 0, 0], ["W", "4i", 0, 0.1667, 0], ["W", "8q", 0.2493, 0.4165, 0.5], ["Mo", "2b", 0.5, 0, 0], ["Mo", "4f", 0.25, 0.25, 0.5], ["Mo", "4i", 0, 0.3329, 0]], "relaxed_in": "r²SCAN", "before_relaxation": {"source": "a calculated one from the Alexandria database", "space_group": "Cmmm", "cell": {"a": 6.364, "b": 19.025, "c": 3.179}, "sites": [["W", "2a", 0, 0, 0], ["W", "4i", 0, 0.1668, 0], ["W", "8q", 0.2493, 0.4164, 0.5], ["Mo", "2b", 0.5, 0, 0], ["Mo", "4f", 0.25, 0.25, 0.5], ["Mo", "4i", 0, 0.333, 0]]}}, "values": {"formation_energy_eV_per_atom": 0.0, "energy_above_hull_meV_per_atom": 7, "cohesive_energy_eV_per_atom": 6.99, "band_gap_eV": 0.0, "states_at_fermi_level_per_eV_per_atom": 0.46, "unenhanced_sommerfeld_coefficient_mJ_per_K2_per_mol_of_atoms": 1.08, "density_g_per_cm3": 15.47, "volume_Å3_per_atom": 15.8, "magnetic_order": "none", "formation_energy_with_spin_orbit_eV_per_atom": 0.007, "band_gap_with_spin_orbit_eV": 0.0, "states_at_fermi_level_with_spin_orbit_per_eV_per_atom": 0.44, "dimensions_of_bonding": 3, "is_polar": false, "nearest_neighbours_Å": {"Mo–Mo": 2.73, "W–Mo": 2.74, "W–W": 2.74}, "neighbours": {"W1": "12 W (8 at 2.74 and 4 at 3.16 Å) and 2 Mo at 3.16 Å", "W2": "7 Mo (4 at 2.74, 1 at 3.15 and 2 at 3.16 Å) and 7 W (4 at 2.74 and 3 at 3.16 Å)", "W3": "5 Mo (4 at 2.74 and 1 at 3.16 Å) and 9 W (4 at 2.74 and 5 at 3.15 to 3.17 Å)", "Mo1": "10 W (8 at 2.74 and 2 at 3.16 Å) and 4 Mo (2 at 3.16 and 2 at 3.17 Å)", "Mo2": "8 Mo (4 at 2.73 and 4 at 3.16 Å) and 6 W (4 at 2.74 and 2 at 3.16 Å)", "Mo3": "7 Mo (4 at 2.73, 2 at 3.16 and 1 at 3.17 Å) and 7 W (4 at 2.74, 1 at 3.15 and 2 at 3.16 Å)"}, "lowest_mixture_of_other_formulas": [{"formula": "WMo", "space_group": "Pm-3m", "share_of_atoms": 0.778, "formation_energy_eV_per_atom": -0.008, "structure_is_from": "OQMD"}, {"formula": "W7Mo", "space_group": "R-3m", "share_of_atoms": 0.222, "formation_energy_eV_per_atom": -0.003, "structure_is_from": "Alexandria"}], "energy_above_that_mixture_meV_per_atom": 7}, "notes_on_the_results": {"notes": ["The relaxed crystal is itself among the listed phases, one from Alexandria.", "No lower state came from starting with parallel spins."]}, "run_times": {"relaxation_and_ground_state": ["The learned potential PET-MAD, first guess at the structure, which DFT may not use (12 atoms): 12 s on 4 vCPUs (Intel Xeon).", "r²SCAN single point, 5 runs (12 atoms): from 10 s (168 k-points, light settings) to 30 s (480 k-points) on 4 vCPUs, summing to 93 s.", "r²SCAN relaxation, 2 runs (12 atoms, 5 steps): 20 s (480 k-points) and 26 s (192 k-points) on 4 vCPUs.", "r²SCAN single point with band energies (12 atoms, 280 k-points, bands at 221 k-points): 60 s on 4 vCPUs (Intel Xeon Platinum 8375C).", "r²SCAN single point with density of states (12 atoms, 135 k-points, 1,080-point k-mesh for the density of states): 20 s on 4 vCPUs (AMD EPYC 9R45).", "r²SCAN+SOC single point with density of states (12 atoms, 135 k-points, 1,080-point k-mesh for the density of states): 4 s on one H100 GPU.", "Together these used 15 vCPU-minutes and 4 s of an H100."]}}